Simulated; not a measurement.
{"formula": "RbTiIO6", "space_group": "P312", "property": "spin–orbit splittings at the band edges", "method": {"name": "r²SCAN with spin–orbit coupling", "program": "dft", "known_error": "In our tests on 11 semiconductors with no atom heavier than tellurium, r²SCAN's split-off energies were typically 5% under the measured ones (in Carrier and Wei, arXiv:cond-mat/0403409), while its gaps are usually too narrow, and its spin splittings have had only one test against measurement (Sakano et al., arXiv:1205.3005)."}, "notes": ["The bands, and so the gap, were made self-consistent with spin–orbit coupling, with no atom moved.", "Coordinates of k are in the reciprocal axes of the conventional cell.", "The remaining notes are on the crystal's structure and ground state.", "The gap in r²SCAN is typically 20 to 30% too narrow, by our tests."], "structure": {"cell": {"a": 5.178, "c": 6.319}, "sites": [["Rb", "1a", 0, 0, 0], ["Ti", "1d", "1/3", "2/3", 0.5], ["I", "1f", "2/3", "1/3", 0.5], ["O", "6l", 0.3944, 0.0123, 0.6699]], "relaxed_in": "r²SCAN", "starting_structure": "a calculated one, made by putting other elements into a structure from the Materials Project or the Crystallography Open Database and relaxing it with the learned potential PET-OMat"}, "values": {"r²SCAN_gap_without_the_coupling_eV": 2.56, "r²SCAN_gap_with_the_coupling_eV": 2.57, "valence_top_at": "near k = (0.48, 0.04, 0.35)", "conduction_bottom_at": "Γ", "valence_spin_splitting_meV": 1, "valence_spin_splitting_coefficient_α_eV_Å": "under 0.05", "conduction_spin_splitting_meV": 0, "conduction_spin_splitting_coefficient_α_eV_Å": "under 0.05"}, "ground_state": {"method": "r²SCAN", "program": "dft", "energy_above_hull_meV_per_atom": 22, "magnetic_order": "none"}, "notes_on_the_results": {"notes": ["Without the coupling, neither edge is a threefold level that lies clear of the other bands, so no split-off energy is given.", "Spins at the valence edge: the band's two branches lie 1.1 meV apart. The edge lies 0.154 Å⁻¹ from L, where time reversal makes them meet, and under 1 meV higher than the band there. Near L they have no splitting that is linear in k, or one with a coefficient under 0.05 eV Å. The fit gives about 0.007, which is too small to be resolved here.", "Spins at the conduction edge: the band's two branches lie within 1 meV of each other. Near Γ they have no splitting that is linear in k, or one with a coefficient under 0.05 eV Å."]}, "run_times": {"this_property": ["r²SCAN+SOC single point with band energies (9 atoms, 81 k-points, with a search for the band edges over many further k-points): 26 s on 16 vCPUs (AMD EPYC)."]}}